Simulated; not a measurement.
{"formula": "Bi3(TeO6)(BO3)", "space_group": "P6_3", "property": "point defect", "of": {"defect": "Sn on Bi's site"}, "method": {"name": "HSE06 supercell at one k-point, with the atoms held where r²SCAN left them after a search in PBEsol, and corrected for its size", "program": "VASP 6.6.1, with our DFT code for the band gap and the permittivities, and pydefect 0.10.1 for the correction", "known_error": "Twenty donors' levels were 0.13 eV from measured ones on average, but the eight deeper than 0.1 eV were 0.3 off and the worst 1.2."}, "notes": ["Charges from +1 to −1 were calculated, in a supercell of 84 atoms whose images lie 10.6 Å apart. There, at one mean-value k-point, away from Γ, VASP relaxed nine defect structures with PBEsol, and then, with r²SCAN, the best at each charge that the defect held. A relaxation stops, often at its first step in the second functional, once it is predicted to gain under 4 meV more in the first or 8 meV in the second, and that gain is counted. One that runs out of steps may have up to 50 meV left. The size correction (after Kumagai and Oba) uses a static permittivity of 18 to 44 by axis.", "Only the nearest neighbours are listed, so longer bonds may be left out.", "In such a compound of Bi, HSE06's gap may be too wide as well as too narrow, and the levels' depths err with it.", "The remaining notes are on the crystal's structure and ground state.", "With spin–orbit coupling a gap in r²SCAN is usually too narrow, so it needn't be nearer the real one than the gap without."], "values": {"host_band_gap_eV": 4.03, "stable_charges": [1, -1], "transition_levels": [{"charges": "+1/-1", "above_valence_band_eV": 2.39, "below_conduction_band_eV": 1.64}]}, "structure": {"cell": {"a": 8.798, "c": 5.87}, "sites": [["Bi", "6c", 0.0491, 0.3466, 0], ["B", "2a", 0, 0, 0.1851], ["Te", "2b", "1/3", "2/3", 0.5275], ["O", "6c", 0.079, 0.1799, 0.6798], ["O", "6c", 0.1249, 0.5842, 0.7161], ["O", "6c", 0.2141, 0.7538, 0.3395]], "relaxed_in": "r²SCAN", "starting_structure": "a measured one from the Crystallography Open Database"}, "ground_state": {"method": "r²SCAN", "program": "our DFT code", "energy_above_hull_meV_per_atom": 0, "magnetic_order": "none"}, "notes_on_the_results": {"notes": ["VASP then ran HSE06 on three of the defect's structures and on the perfect cell, with the atoms held. Those are the states that were stable in r²SCAN or might become so, and the hybrid hasn't tested any other charge. The valence-band top is the perfect cell's highest level, moved by r²SCAN's step from its k-point to the true top, and the gap of 4.0 eV is HSE06's by our DFT code. These values leave out spin–orbit coupling, which narrows the ground state's gap by 0.45 eV.", "As the Fermi level rises through the gap, the defect's charge goes from +1 to −1. (+1/−1) lies 2.39 eV above the valence-band top and 1.64 eV below the conduction-band bottom. It takes more than one electron at once (negative U), and there the charge 0 lies 0.24 eV higher.", "Counting from the valence-band top, the study from r²SCAN's energies, in the same gap, has (+1/−1) at 2.41 eV.", "At a charge of −1, it has 6 O at 2.25 to 2.64 Å, where Bi had 6 O at 2.23 to 2.50 Å. At a charge of +1, it has 6 O at 2.11 to 2.18 Å, where Bi had 6 O at 2.23 to 2.50 Å.", "The remaining notes are on the crystal's structure and ground state.", "Without spin–orbit coupling, a wide gap in r²SCAN of an oxide of Bi is typically within about 10% of the measured edge of absorption."]}, "run_times": {"this_property": ["Our DFT code, HSE06 single point with band energies (28 atoms, 36 k-points, bands at 4 k-points): 3.6 min on 16 vCPUs (AMD EPYC).", "Our DFT code, r²SCAN single point with band energies (28 atoms, 80 k-points, bands at 4 k-points): 34 s on 4 vCPUs (AMD EPYC).", "Our DFT code, r²SCAN DFPT Γ-point phonons, permittivity and Born charges with their ground state (28 atoms, 36 k-points, further k-points of its own for the field's response): 1.8 min on 16 vCPUs (AMD EPYC).", "pydefect, finite-size charge corrections, 10 runs: 2 to 3 s each on 4 vCPUs (AMD EPYC), summing to 25 s.", "Its runs, timed or not, include those on the perfect crystal, and the semilocal search for the defect's structures."]}}